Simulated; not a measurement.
{"formula": "LuMnO3", "space_group": "P6_3cm", "property": "relaxed structure and ground state", "method": {"name": "PBE", "program": "dft", "in_general": "The crystal is relaxed with density functional theory in a plane-wave PAW code, using PBE, a GGA functional, with spin. DFT starts from a learned potential's guess (PET-MAD or PET-OMat) where that lies near the starting structure, and from the starting structure too where the guess goes far. A few collinear magnetic orders are tried wherever a moment survives, and the relaxation keeps the starting symmetry unless such an order lowers it. All this is at 0 K, for perfectly ordered crystals, without zero-point energy, spin–orbit coupling, a Hubbard U or long-range dispersion forces."}, "structure": {"cell": {"a": 6.049, "c": 11.471}, "sites": [["Lu", "2a", 0, 0, 0], ["Lu", "4b", "1/3", "2/3", 0.0479], ["Mn", "6c", 0.3338, 0, 0.2774], ["O", "2a", 0, 0, 0.302], ["O", "4b", "1/3", "2/3", 0.2565], ["O", "6c", 0.3042, 0, 0.1134], ["O", "6c", 0.362, 0, 0.4408]], "relaxed_in": "PBE", "starting_structure": "a measured one from the Crystallography Open Database", "before_relaxation": {"space_group": "P6_3cm", "cell": {"a": 6.038, "c": 11.361}, "sites": [["Lu", "2a", 0, 0, 0], ["Lu", "4b", "1/3", "2/3", 0.0436], ["Mn", "6c", 0.3355, 0, 0.2747], ["O", "2a", 0, 0, 0.3024], ["O", "4b", "1/3", "2/3", 0.2549], ["O", "6c", 0.307, 0, 0.1097], ["O", "6c", 0.3614, 0, 0.4377]]}}, "values": {"volume_Å3_per_atom": 12.12, "density_g_per_cm3": 7.62, "formation_energy_eV_per_atom": -2.633, "band_gap_eV": 0.59, "least_direct_gap_eV": 0.59, "magnetic_order": "ferrimagnetic", "net_spin_moment_μB_per_formula_unit": 1.33, "largest_atomic_spin_moment_μB": 3.05}, "measured": ["Measured at 293 K: a = 6.038 Å and c = 11.361 Å (Acta Crystallographica E, 2001; COD 2200582). The relaxed volume is 1.3% larger. In the measured cell, the relaxed fractional coordinates put every atom within 0.04 Å of its measured place."], "notes_on_the_results": {"notes": ["Relaxed LuMnO₃: space group P6_3cm, 30 atoms in the primitive cell, 12.12 Å³ per atom, 7.62 g/cm³", "Neighbours: Lu1 and Lu2 have 7 O at 2.24 to 2.39 Å. Mn has 5 O at 1.88 to 2.04 Å [MnO₅ trigonal bipyramid]. O1 and O2 have 3 Mn at 2.03 to 2.04 Å and 1 Lu at 2.27 to 2.39 Å. O3 and O4 have 1 Mn at 1.88 to 1.89 Å and 3 Lu at 2.24 to 2.29 Å. The shortest Lu–Mn distance is 3.26 Å, Mn–Mn 3.49 Å and Lu–Lu 3.49 Å.", "Formation energy: −2.633 eV per atom, from hcp Lu (space group P6_3/mmc), α-Mn (space group I-43m, taken as ferrimagnetic, unlike the real metal) and O₂ molecules.", "Magnetism: undecided, since the lowest states are too close to rank with confidence. One has opposed spins and no net moment, and the results here are for another, which is ferrimagnetic, with a net moment of 1.33 μB per formula unit (μ₀M = 0.256 T). Spins are opposed in 2/3 of the Mn–Mn pairs at 3.49 Å. The moments within atomic spheres, whose radii are about 0.4 of each atom's shortest bond and so grow with it, are Mn 3.05 and −2.94; O4 0.03 and −0.03 μB.", "This is the lowest state found from 13 collinear starts. On the structure relaxed from parallel spins, rougher runs with fewer k-points give the states these energies in meV per Mn, by the share of Mn–Mn pairs that are opposed: this order (2/3 at 3.52 Å, 4/9 at 6.07 Å and none at 6.09 Å), −75; 2/3 at 3.52 Å, 5/9 at 6.07 Å and none at 6.09 Å, −75; 2/3 at 3.52 Å, 2/3 at 6.07 Å and 2/3 at 6.09 Å, −70; 4/9 at 3.52 Å, 2/9 at 6.07 Å and 2/3 at 6.09 Å, −47; parallel, 0. With each relaxed and with the full k-points, this state lies 81 meV per Mn below parallel spins. The list leaves out further states, from −46 up. In the list, the state at 0 is a metal.", "Band gap (PBE): 0.59 eV, direct, at Γ. Both edges belong to the majority spin. The valence bands are as high at a point near k = (0.28, 0, 0), to within 0.01 eV. Here k is in the reciprocal axes of the conventional cell."], "on_the_method": {"caveats": ["Its ground state is ferrimagnetic by opposed spins, unequal in size or number, on sites that are all alike in the starting structure."]}}, "run_times": {"this_calculation": ["PBE single point, 5 runs (30 atoms, spin-polarised): from 34 s (32 k-points) to 47 s (100 k-points, light settings) on 4 vCPUs (AMD EPYC), summing to 3.3 min.", "PBE single point, 16 runs (spin-polarised): from 18 s (30 atoms, 75 k-points, light settings) to 2.4 min (30 atoms, 144 k-points) on 16 vCPUs, summing to 13 min.", "PBE relaxation, 4 runs (spin-polarised): from 60 s (30 atoms, 75 k-points, 5 steps) to 82 s (60 atoms, 45 k-points, 6 steps) on 16 vCPUs, summing to 4.8 min.", "PBE single point with band energies, 2 runs (30 atoms, 144 k-points, spin-polarised): 42 s (bands at 14 k-points) and 2.8 min (bands at 108 k-points) on 16 vCPUs (AMD EPYC).", "Together these used 5.9 vCPU-hours."]}}